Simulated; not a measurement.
{"title": "Diffusion of Ge through Pd₂Si, by Pd vacancies", "series": ["Ge in silicides, on a metal's site", "Guests in Pd₂Si, on the Pd site"], "method": "Plane-wave PAW DFT in our DFT code, in a neutral periodic cell of the ideal crystal, of fixed size, at 0 K, with no zero-point energy or spin–orbit coupling. The learned potential PET-OMat-S 1.0 proposed starting structures, and gives none of the values. r²SCAN relaxed them with quicker settings: a 2×2×2 k-mesh, a smearing of 0.2 eV, coarser grids, larger cores for a host's late metals, and plane waves that fade out around 390 eV. r²SCAN's energies are single points at those structures, on a 6×6×5 mesh (interpolated from a coarser one) with that cutoff at 390 eV and a search for lower electronic and magnetic states, and are extrapolated from a smearing of 0.1 eV to none. PBEsol, RPBE and optB86b-vdW gave single points on the coarse mesh, with spin only where r²SCAN has moments and with those structures stretched to each one's own lattice, and take r²SCAN's correction for the mesh.", "search": "The potential found 25 forms and tried 107 paths between them. r²SCAN then made 24 relaxations, screened the saddles that could matter by single points, and made 19 climbing-image elastic bands, from bent starts. No saddle's vibrations were calculated. The search allows one vacancy, within 5.1 Å of the guest, and at most one host atom on a wrong site, so it leaves out clusters of vacancies. This is diffusion through the perfect lattice, while in a real film grain boundaries are often much faster.", "definitions": "The migration barrier is the highest saddle of the lowest path found on which the guest can travel without end, over the defect's lowest form. The pair has to travel as a whole, so the vacancy must also get round the guest, or leave it and come back. A binding energy is positive where the two attract. The activation energies are the highest saddle over the lone guest on its site, with and without the cost of making the vacancy, and hold at low temperature while few guests are paired. But where a vacancy costs less than the binding energy, most guests on these sites are paired in equilibrium, so the one with equilibrium vacancies counts from the pair, and equals the migration barrier. Clusters aren't allowed for. A guest that prefers another sort of site has to pay that difference too. A removed host atom goes to a reservoir at either of two limits. Each is where the host meets that pure element (face-centred cubic Pd; diamond-cubic Si) or, if that comes first, where the other element's vacancies cost nothing. Each method has its own limits, which are named as in r²SCAN. These are outer bounds, which ignore antisites, the host's other compounds and any that the guest would form. A relaxation volume is by how much the defect would swell the crystal at a fixed shape (which the bulk modulus also assumes), and directions are on the conventional cell's three axes.", "known_errors": "Against measurements, the main method's activation energies with equilibrium vacancies, taken at a pure element's chemical potential or midway between the two and not at these records' narrower limits, were 51% off on average (2.25 eV, and at worst 101% too high, for Mo in MoSi₂) for 10 cases in TiC, ZrC, NbC, NiAl, MoSi₂, TiSi₂, CoSi₂ and TiN, and 9 were too high. That misses our mark for the values. The other functionals erred alike. The cell's size and the search's limits explain a part. The rest, which wasn't tested, is probably that real samples are off stoichiometry, and diffuse by clusters of defects or along boundaries. So diffusion in a real film may be many decades faster. The barrier wasn't checked apart from the other terms. In tests, a final mesh 1.6 times as dense moved 9 barriers by 0.01 eV on average (0.4% of their size, and 0.03 eV at most), and 21 vacancies' formation energies by 0.03 eV on average (1.4% of their size, and 0.13 eV at most). Cells of twice the size moved 14 barriers by 0.09 eV on average (3.0% of their size, and 0.39 eV at most), and 12 vacancies' formation energies by 0.07 eV on average (2.3% of their size, and 0.29 eV at most). VASP in our DFT code's place moved 7 barriers by 0.01 eV on average (0.3% of their size, and 0.02 eV at most), and 4 vacancies' formation energies by 0.01 eV on average (0.3% of their size, and 0.02 eV at most). The search can miss a lower path or form. Of 53 routes that a test searched again, twice as hard and with other potentials, 4 ended with a saddle or a resting form over 0.1 eV lower, and 2 with one that much higher, by up to 23% of the barrier. Binding energies are less sure in proportion. The denser mesh moved 7 of them by 0.03 eV on average (9% of their size, and 0.06 eV at most), and the larger cells moved 10 by 0.04 eV (10%, and 0.14 eV at most).", "doubts": ["Some of these results are doubtful; see the notes after them."], "host": {"name": "Pd₂Si", "structure": "Fe₂P type", "space_group": "P-62m (189)", "r²SCAN lattice constants, Å": [6.468, 6.468, 3.505], "r²SCAN bulk modulus, GPa": 194, "supercell": "108 sites, at least 11.2 Å from their images", "formation energy, eV per atom": {"r²SCAN": -0.69, "PBEsol": -0.76, "RPBE": -0.66, "optB86b-vdW": -0.67}, "r²SCAN mean Bader charges, e": {"Pd": -0.39, "Si": 0.78}, "r²SCAN chemical potentials, in eV from the pure elements'": {"Pd-rich": {"Pd": 0.0, "Si": -2.08}, "Si-rich": {"Pd": -1.04, "Si": 0.0}}}, "values": {"migration barrier, eV": {"r²SCAN": 1.16, "PBEsol": 1.26, "RPBE": 1.06, "optB86b-vdW": 1.17}, "vacancy's formation energy, eV": {"against pure Pd": {"r²SCAN": 1.58, "PBEsol": 1.71, "RPBE": 1.44, "optB86b-vdW": 1.64}, "Pd-rich": {"r²SCAN": 1.58, "PBEsol": 1.71, "RPBE": 1.44, "optB86b-vdW": 1.64}, "Si-rich": {"r²SCAN": 0.54, "PBEsol": 0.57, "RPBE": 0.45}}, "activation energy with equilibrium vacancies, eV": {"Pd-rich": {"r²SCAN": 2.11, "PBEsol": 2.61, "RPBE": 2.02, "optB86b-vdW": 2.4}, "Si-rich": {"r²SCAN": 1.16, "PBEsol": 1.46, "RPBE": 1.06, "optB86b-vdW": 1.39}}, "binding energy of the lowest pair, eV": {"PBEsol": 0.37, "RPBE": 0.48, "optB86b-vdW": 0.41}, "activation energy at a fixed concentration of vacancies, eV": {"PBEsol": 0.89, "RPBE": 0.58, "optB86b-vdW": 0.76}, "the path's highest hop that moves the guest": {"in which": "an atom of Pd moves 3.88 Å and the guest moves 1.55 Å", "its top over the lowest pair, eV": {"r²SCAN": 1.06, "PBEsol": 0.99, "RPBE": 0.92, "optB86b-vdW": 0.98}}, "directions": "That barrier is for travel within the (0 0 1) plane or any equivalent. A vacancy that goes further than 5.1 Å from the guest wasn't tried, and might open more directions at that barrier.", "migration barrier in all three dimensions (an upper bound), eV": {"r²SCAN": 1.98, "PBEsol": 1.93, "RPBE": 1.73, "optB86b-vdW": 1.78}}, "rates": {"about": "Each is log₁₀ of a rate in s⁻¹, as ν exp(−E/kT) with that functional's energy. ν is 2.6 THz, the frequency in a sine-shaped well of the limiting hop's r²SCAN height, length and mass. That leaves out the entropy and the number of equivalent hops, which can add two or more decades, and an error of 0.1 eV is 0.75 decades at 400 °C.", "one pair's passages over the highest saddle": {"100 °C": {"r²SCAN": -3.2, "PBEsol": -4.6, "RPBE": -1.9, "optB86b-vdW": -3.4}, "400 °C": {"r²SCAN": 3.7, "PBEsol": 3.0, "RPBE": 4.5, "optB86b-vdW": 3.6}, "800 °C": {"r²SCAN": 7.0, "PBEsol": 6.5, "RPBE": 7.4, "optB86b-vdW": 6.9}}}, "the lowest form, in r²SCAN": {"form": "The guest lies off the sites, 1.76 Å from the nearest. Empty or shared sites: Si (1.8 Å from the guest), Si (1.8 Å from the guest), Pd (1.9 Å from the guest), Pd (2.0 Å from the guest). An atom of Si (2.7 Å from the guest) lies off the sites, 2.37 Å from an atom of Pd. An atom of Si (2.7 Å from the guest) lies off the sites, 2.37 Å from an atom of Pd.", "guest's nearest atoms' distances, Å": {"Pd": [2.48, 2.65, 2.65, 2.9, 2.9, 2.91, 2.91], "Si": [2.66, 2.66]}, "guest's Bader charge, e": 0.22, "guest's Bader volume, Å³": 17.5, "guest's moment, μB": 0.0, "relaxation volume, Å³": 4.4, "atoms around the guest (x y z from it, Å)": "Pd 2.43 0.48 0.00; Pd -2.05 -0.37 1.63; Pd -2.05 -0.38 -1.63; Si 0.18 0.00 -2.65; Si 0.18 -0.01 2.66; Pd 1.59 -1.75 1.68; Pd 1.59 -1.75 -1.68; Pd 0.96 2.13 1.73; Pd 0.96 2.13 -1.73"}, "the highest saddle, in r²SCAN": {"on a hop in which": "an atom of Pd moves 2.81 Å", "guest's nearest atoms' distances, Å": {"Pd": [2.35, 2.44, 2.49, 2.65, 2.66], "Si": [2.73, 2.98]}, "guest's Bader charge, e": 0.43, "guest's Bader volume, Å³": 15.4, "guest's moment, μB": 0.0, "relaxation volume, Å³": 8.7, "atoms around the guest (x y z from it, Å)": "Pd 2.00 0.21 1.21; Pd -1.13 -2.16 0.15; Pd -1.87 -0.07 -1.64; Pd 1.83 1.25 -1.45; Pd -1.82 -0.05 1.94; Si 0.44 -0.48 -2.66; Si 0.43 -0.43 2.92; Si -2.85 1.34 0.18; Pd 1.21 -2.55 -1.56; Pd 1.22 -2.55 1.91"}, "path": {"about": "Energies here are r²SCAN's with the quicker settings, over form A, which is the lowest with the final ones. These hops can be repeated without end, and each round advances the guest by 3.23 Å along [0 1 0] on average.", "forms": {"A": {"energy, eV": 0.0, "form": "The guest lies off the sites, 1.76 Å from the nearest. Empty or shared sites: Si (1.8 Å from the guest), Si (1.8 Å from the guest), Pd (1.9 Å from the guest), Pd (2.0 Å from the guest). An atom of Si (2.7 Å from the guest) lies off the sites, 2.37 Å from an atom of Pd. An atom of Si (2.7 Å from the guest) lies off the sites, 2.37 Å from an atom of Pd."}, "B": {"energy, eV": 0.45, "form": "The guest lies off the sites, 1.59 Å from the nearest. Empty or shared sites: Pd (1.6 Å from the guest), Si (1.7 Å from the guest), Pd (2.9 Å from the guest). An atom of Si (2.8 Å from the guest) lies off the sites, 2.36 Å from an atom of Pd."}, "C": {"energy, eV": 0.82, "form": "The guest is on a site of Pd, 0.03 Å from its centre. Empty site: Pd (2.8 Å from the guest)."}, "D": {"energy, eV": 0.58, "form": "The guest is on a site of Pd, 0.36 Å from its centre. Empty site: Pd (3.1 Å from the guest)."}}, "hops": [{"from": "A", "to": "B", "in which": "an atom of Pd moves 2.81 Å", "top, eV": 1.18}, {"from": "B", "to": "C", "in which": "the guest moves 1.56 Å", "top, eV": 0.84}, {"from": "C", "to": "B", "in which": "the guest moves 1.56 Å", "top, eV": 0.84}, {"from": "B", "to": "A", "in which": "an atom of Pd moves 2.81 Å", "top, eV": 1.18}, {"from": "A", "to": "D", "in which": "an atom of Pd moves 3.88 Å and the guest moves 1.55 Å", "top, eV": 1.04}, {"from": "D", "to": "A", "in which": "the guest moves 1.61 Å", "top, eV": 0.58}]}, "notes_on_the_results": {"doubts": ["The host's atoms are arranged otherwise in the lowest pair than round the lone vacancy. The other methods take r²SCAN's choice for each, which may itself make their binding energies differ."]}, "run_times": ["r²SCAN relaxation of the perfect supercell, in our DFT code (108 atoms): 83 s on 16 vCPUs (AMD EPYC).", "r²SCAN single points at the full cutoff, on the fine mesh with a search for lower electronic states, and on the coarse mesh, in our DFT code, 7 runs (107 to 108 atoms): 27 to 44 s each on one H100.", "single points in PBEsol, RPBE, optB86b-vdW, in our DFT code, 4 runs (107 to 108 atoms): 11 to 32 s each on one H100.", "relaxations of a reference crystal or molecule in each functional, in our DFT code, 8 runs (1 to 9 atoms): 5 to 43 s each on 8 vCPUs (AMD EPYC, Intel Xeon).", "a search for forms and paths with the learned potential PET-OMat-S 1.0, which only proposes structures (107 atoms): 895 s on 8 vCPUs (AMD EPYC).", "a stretch of the search for the lowest path, which is many r²SCAN relaxations and elastic bands, in our DFT code (107 atoms): 718 s on one H100.", "a search for single sites' forms with the learned potential PET-OMat-S 1.0, which only proposes structures, 2 runs (107 to 108 atoms): 128 to 696 s each on 4 vCPUs (AMD EPYC, Intel Xeon).", "r²SCAN relaxations of one site, in our DFT code, 2 runs (107 to 108 atoms): 253 to 579 s each on 8 vCPUs (AMD EPYC 9755, Intel Xeon)."]}